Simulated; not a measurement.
{"formula": "Na6CdI8", "space_group": "Fm-3m", "property": "relaxed structure and formation energy", "method": {"name": "r²SCAN+rVV10", "program": "our DFT code"}, "notes": ["A learned potential took the relaxation's first steps, and DFT finished it. No distortion of lower symmetry was looked for, except any that an order of spins or orbitals brings, so the crystal may be unstable against one.", "The values with spin–orbit coupling rest on a further run, with no atom moved. All the others leave it out. In our tests on six compounds, our DFT code and VASP differed by 0.01 eV per atom on average in the coupling's effect on the formation energy.", "The hull is built from a list of measured and predicted phases of these elements, in the same method. Most of those were relaxed by a learned potential and then loosely by DFT, which in a few left the potential's cell as it was.", "A label such as I1 counts that element's sites, in the structure's order.", "The formation energy is relative to bcc Na, hcp Cd and solid I₂.", "Our list of phases has no other structure of this formula, so none was compared.", "The gap of a halide in r²SCAN+rVV10 is typically 25 to 35% too narrow, by our tests.", "With spin–orbit coupling a gap in r²SCAN+rVV10 is usually too narrow, so it needn't be nearer the real one than the gap without."], "values": {"formation_energy_eV_per_atom": -1.312, "energy_above_hull_meV_per_atom": 7, "cohesive_energy_eV_per_atom": 2.63, "band_gap_eV": 2.95, "gap_is_direct": true, "least_direct_gap_eV": 2.95, "density_g_per_cm3": 4.1, "volume_Å3_per_atom": 34.18, "magnetic_order": "none", "formation_energy_with_spin_orbit_eV_per_atom": -1.298, "band_gap_with_spin_orbit_eV": 2.68, "least_direct_gap_with_spin_orbit_eV": 2.68, "dimensions_of_bonding": 3, "is_polar": false, "nearest_neighbours_Å": {"Cd–I": 3.03, "Na–I": 3.18}, "neighbours": {"Na": "6 I at 3.18 Å [NaI₆ octahedron, angles 85 to 95°]", "Cd": "6 I at 3.03 Å [CdI₆ octahedron]", "I1": "6 Na at 3.18 Å", "I2": "1 Cd at 3.03 Å and 4 Na at 3.18 Å"}, "lowest_mixture_of_other_formulas": [{"formula": "NaI", "space_group": "Fm-3m", "share_of_atoms": 0.8, "formation_energy_eV_per_atom": -1.472, "structure_is_from": "the Materials Project"}, {"formula": "CdI2", "space_group": "P6_3mc", "share_of_atoms": 0.2, "formation_energy_eV_per_atom": -0.71, "structure_is_from": "the Materials Project"}], "energy_above_that_mixture_meV_per_atom": 7}, "structure": {"cell": {"a": 12.705}, "sites": [["Na", "24d", 0, 0.25, 0.25], ["Cd", "4a", 0, 0, 0], ["I", "8c", 0.25, 0.25, 0.25], ["I", "24e", 0.2386, 0, 0]], "relaxed_in": "r²SCAN+rVV10", "before_relaxation": {"source": "a calculated one, made by putting other elements into a structure from the Materials Project or the Crystallography Open Database and relaxing it with the learned potential PET-OMat", "space_group": "Fm-3m", "cell": {"a": 13.041}, "sites": [["Na", "24d", 0, 0.25, 0.25], ["Cd", "4a", 0, 0, 0], ["I", "8c", 0.25, 0.25, 0.25], ["I", "24e", 0.2349, 0, 0]]}}, "notes_on_the_results": {"notes": ["Through its 6 I, Na shares edges with 8 Na and 2 Cd, and corners with 6 Na (Na–I–Na 175 to 180°). Through its 6 I, Cd shares edges with 12 Na.", "The relaxed crystal is itself among the listed phases, one built by analogy with a form of Na₆CdCl₈.", "No moments survive from a start with parallel spins.", "The band gap is direct, at Γ."], "on_the_method": {"known_error": "On compounds with a large volume per atom in our tests, it missed measured formation enthalpies by 0.06 eV per atom and volumes by 1.7% on average. Its competing phases and elements may have used any of our builds. Put on one zero, their energies agreed within 0.13 meV per atom in nine of ten, but about one magnetic run in fifty ended in another state."}}, "run_times": {"relaxation_and_ground_state": ["The learned potential PET-MAD, first guess at the structure, which DFT may not use (15 atoms): 17 s on 4 vCPUs (AMD EPYC).", "Our DFT code, r²SCAN+rVV10 single point, 3 runs (15 atoms): from 8 s (16 k-points) to 18 s (5×5×5 k-mesh) on 4 vCPUs (Intel Xeon), summing to 39 s.", "Our DFT code, r²SCAN+rVV10 relaxation (15 atoms, 16 k-points, 5 steps): 16 s on 4 vCPUs (Intel Xeon).", "Our DFT code, r²SCAN+rVV10 single point with band energies (15 atoms, 16 k-points, bands at 22 k-points): 9 s on 16 vCPUs (Intel Xeon).", "Our DFT code, r²SCAN+rVV10 single point with band energies (15 atoms, 16 k-points, bands at 2 k-points): 9 s on 4 vCPUs (Intel Xeon).", "Our DFT code, r²SCAN+rVV10+SOC single point with band energies, 2 runs (15 atoms, 16 k-points): 14 s (with a search for the band edges over many further k-points) and 15 s (bands at 8 k-points) on 16 vCPUs (Intel Xeon).", "Together these used 16 vCPU-minutes."]}}